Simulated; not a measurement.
{"formula": "AlVO4", "space_group": "P-1", "property": "point defect", "of": {"defect": "N on O's site", "site": ["O", "2i", 0.1553, 0.3684, 0.6741]}, "method": {"name": "HSE06 supercell at one k-point, with the atoms held where r²SCAN left them after a search in PBEsol, and corrected for its size", "program": "VASP 6.6.1, with our DFT code for the band gap and the permittivities, and pydefect 0.10.1 for the correction", "known_error": "Only two deep acceptors' levels were checked, which were 0.06 and 0.13 eV deeper than measured."}, "notes": ["Only the nearest neighbours are listed, so longer bonds may be left out.", "In such a compound of V, HSE06's gap may be too wide as well as too narrow, and the levels' depths err with it.", "The remaining notes are on the crystal's structure and ground state.", "In our tests on thirteen oxides of pentavalent V, the gap in r²SCAN was from 13% narrower than the measured one to 30% wider, and more often wider."], "caution": "Some of these results are doubtful; see the notes after them.", "structure": {"cell": {"a": 6.523, "b": 7.744, "c": 9.12, "alpha": 96.21, "beta": 107.21, "gamma": 101.43}, "sites": [["Al", "2i", 0.0372, 0.1926, 0.4924], ["Al", "2i", 0.2509, 0.8003, 0.0918], ["Al", "2i", 0.4609, 0.383, 0.7101], ["V", "2i", 0.0029, 0.4963, 0.7552], ["V", "2i", 0.196, 0.1002, 0.8438], ["V", "2i", 0.4831, 0.1997, 0.3751], ["O", "2i", 0.0426, 0.2007, 0.9255], ["O", "2i", 0.0492, 0.0233, 0.6427], ["O", "2i", 0.0492, 0.349, 0.3522], ["O", "2i", 0.1553, 0.3684, 0.6741], ["O", "2i", 0.1594, 0.5976, 0.9319], ["O", "2i", 0.2486, 0.6353, 0.2365], ["O", "2i", 0.2529, 0.7972, 0.5326], ["O", "2i", 0.2577, 0.935, 0.9342], ["O", "2i", 0.3546, 0.2267, 0.5239], ["O", "2i", 0.3582, 0.0093, 0.246], ["O", "2i", 0.4562, 0.2427, 0.8612], ["O", "2i", 0.4778, 0.3818, 0.2852]], "relaxed_in": "r²SCAN", "starting_structure": "a calculated one from the Materials Project"}, "values": {"host_band_gap_eV": 4.72, "stable_charges": null, "transition_levels": [{"charges": "+2/0", "above_valence_band_eV": null, "below_conduction_band_eV": null}, {"charges": "0/-1", "above_valence_band_eV": 2.3, "below_conduction_band_eV": 2.42}]}, "ground_state": {"method": "r²SCAN", "program": "our DFT code", "energy_above_hull_meV_per_atom": 0, "magnetic_order": "none"}, "notes_on_the_results": {"notes": ["Charges from +3 to −1 were calculated, in a supercell of 108 atoms whose images lie 10.7 Å apart. There, at one mean-value k-point, away from Γ, VASP relaxed 15 defect structures with PBEsol, and then, with r²SCAN, the best at each charge that the defect held. A relaxation stops, often at its first step in the second functional, once it is predicted to gain under 4 meV more in the first or 8 meV in the second, and that gain is counted. One that runs out of steps may have up to 50 meV left. The size correction (after Kumagai and Oba) uses a static permittivity of 7.8 to 9.4 by axis. Of three sites it is on the one that is lowest at a charge of −1, by 0.33 and 0.37 eV in PBEsol. Its other charges were started only there, and on another site its levels may differ. Of the twelve sites that O has, only three were calculated.", "VASP then ran HSE06 on five of the defect's structures and on the perfect cell, with the atoms held. Those are the states that were stable in r²SCAN or might become so, and the hybrid hasn't tested any other charge. The valence-band top is the perfect cell's highest level, moved by r²SCAN's step from its k-point to the true top, and the gap of 4.7 eV is HSE06's by our DFT code.", "At a charge of +1 it was run only without spin, between two states that have spin. So a lower state there may have been missed, and the level that skips it isn't settled.", "As the Fermi level rises through the gap, the defect's charge seems to go from +2 to 0, then −1. (+2/0) isn't settled, and came out 1.19 eV above the valence-band top and 3.52 eV below the conduction-band bottom. It takes more than one electron at once, but there the charge +1 lies 0.04 eV higher, so near that a negative U isn't shown. (0/−1) lies 2.30 eV above the valence-band top and 2.42 eV below the conduction-band bottom.", "Counting from the valence-band top, the study from r²SCAN's energies, in the same gap, has (+2/0) at 1.08 eV; (0/−1) at 2.31 eV.", "At a charge of −1, it has 1 V at 1.74 Å and 2 Al at 1.89 Å, where O had 1 V at 1.78 Å and 2 Al at 1.89 Å. At a charge of 0, with one unpaired electron and 59% of the atoms' spin on one N, it has 1 V at 1.83 Å and 2 Al at 1.94 Å, where O had 1 V at 1.78 Å and 2 Al at 1.89 Å. At a charge of +2, with one unpaired electron and 56% of the atoms' spin on one N, it has 1 O at 1.38 Å, 1 V at 1.98 Å and 1 Al at 2.00 Å, where O had 1 V at 1.78 Å and 2 Al at 1.89 Å (of which 1 Al is now 2.42 Å away), and lies 0.6 Å off the site, and one O atom has moved 0.7 Å towards the defect's site.", "At a charge of +2, HSE06 leaves a force of 0.8 eV/Å, net of any in the perfect cell, on an atom, so that state might gain up to some tenths of an eV by relaxing."]}, "run_times": {"this_property": ["Our DFT code, r²SCAN single point (36 atoms, 24 k-points): 8 s on 16 vCPUs (AMD EPYC).", "Our DFT code, HSE06 single point with band energies (36 atoms, 12 k-points, bands at 4 k-points): 3.2 min on 16 vCPUs (AMD EPYC).", "Our DFT code, r²SCAN single point with band energies (36 atoms, 60 k-points, bands at 4 k-points): 13 s on 16 vCPUs (AMD EPYC).", "Our DFT code, r²SCAN DFPT Γ-point phonons, permittivity and Born charges with their ground state (36 atoms, 24 k-points, further k-points of its own for the field's response): 1.7 min on 16 vCPUs (AMD EPYC).", "pydefect, finite-size charge corrections, 20 runs: 2 to 3 s each on 4 vCPUs, summing to 42 s.", "Its runs, timed or not, include those on the perfect crystal, and the semilocal search for the defect's structures."]}}